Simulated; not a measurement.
{"formula": "NpSn2S4", "space_group": "Cmmm", "property": "magnetic ground state among collinear orders", "method": {"name": "r²SCAN+rVV10", "program": "dft", "known_error": "On compounds of Ce, Yb and the actinides in our tests, it told rightly whether a magnet has a net moment or is an antiferromagnet in 29 of 41, and gave moments to 30 of 43 that have no magnetic order."}, "notes": ["The moments are spins alone, and a site's is that within a sphere whose radius is about 0.4 of its atom's shortest bond.", "A label such as S1 counts that element's sites, in the structure's order.", "The values with spin–orbit coupling rest on a further run, with no atom moved and the spins started along c. All the others leave it out. A small change in an actinide's spin doesn't show that the coupling matters little.", "A partly filled 5f shell has several states in r²SCAN, and a calculation can end in one that is up to 0.1 eV per atom above the lowest, with another gap and another ranking of the magnetic orders.", "The moments on neptunium are the spins alone, without the orbital moment, which opposes the spin and is usually as large or larger. The real moments on neptunium, and their order, may be quite different, or they may vanish.", "r²SCAN puts the filled 5f levels of neptunium too high and the empty ones too low, which can close a gap.", "r²SCAN+rVV10 can give a metal moments that are too large, or that the real one lacks, and can choose the wrong order."], "caution": "Some of these results are doubtful; see the notes after them.", "values": {"magnetic_order": "antiferromagnetic", "kind_of_order_is_decided_in_this_method": false, "net_moment_μB_per_formula_unit": 0.0, "site_moments_μB": {"Np": [2.97, -2.97], "S1": [0.06, -0.06], "S2": [0.04, -0.04]}, "with_spin_orbit": {"sizes_of_spin_moments_μB": {"Np": 2.82}}, "without_it_on_the_same_k_points": {"sizes_of_spin_moments_μB": {"Np": 2.98}}, "list_of_orders_from_another_structure_or_filling": [{"order": "the ground state's order (spins opposed in none of the Np–Np pairs at 4.06 Å and half at 6.98 Å)", "energy_meV_per_magnetic_atom": -280}, {"order": "spins opposed in none of the Np–Np pairs at 4.06 Å and all at 6.98 Å", "energy_meV_per_magnetic_atom": -274}, {"order": "spins opposed in all of the Np–Np pairs at 4.06 Å and half at 6.98 Å", "energy_meV_per_magnetic_atom": -259}, {"order": "spins opposed in all of the Np–Np pairs at 4.06 Å and none at 6.98 Å", "energy_meV_per_magnetic_atom": -20}, {"order": "parallel spins", "energy_meV_per_magnetic_atom": 0}]}, "structure": {"cell": {"a": 8.136, "b": 11.488, "c": 4.061}, "sites": [["Np", "2a", 0, 0, 0], ["Sn", "4f", 0.25, 0.25, 0.5], ["S", "4h", 0.2222, 0, 0.5], ["S", "4i", 0, 0.2352, 0]], "relaxed_in": "r²SCAN+rVV10", "starting_structure": "a calculated one from the Alexandria database"}, "ground_state": {"method": "r²SCAN+rVV10", "program": "dft", "energy_above_hull_meV_per_atom": 112}, "notes_on_the_results": {"notes": ["By their coarse meshes of k-points, the list's energies can be several meV off.", "The runs in the list of orders had another structure, spin state or filling of the orbitals than the ground state, so their energies don't measure the coupling of its spins.", "Spins are parallel out to 4.06 Å, and opposed in half of the Np–Np pairs at 7.04 Å and in half at 8.13 Å. The spins form alternating (110) layers, 6.6 Å apart.", "This is the lowest state found from six collinear starts. The list's distances and energies, per Np, are from rougher runs with fewer k-points, on the structure relaxed from parallel spins. With the two compared states relaxed and with the full k-points, this state lies 248 meV per Np below parallel spins. The list leaves out further states, from −17.6 up.", "The ground state's bands, in r²SCAN+rVV10, touch or overlap only slightly, and that functional can close a real gap.", "Its orders lie further apart than couplings of spins could put them, mostly by their fillings of the 5f orbitals, so the order is in doubt."]}}